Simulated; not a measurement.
{"material": "amorphous Si₇₆Na₂₄ oxide", "family": "silicate glasses and oxynitrides", "design": {"base": "Si", "second": "Na", "second_percent": 24, "third": null, "third_percent": 0, "fourth": null, "fourth_percent": 0, "nitrogen": 0}, "nominal_atomic_percent": {"Na": 9.09, "O": 62.12, "Si": 28.79}, "method": "The learned potential PET-MAD-S 1.6 cooled 6 melts of about 100 atoms (starting temperature 3600 to 4400 K) at 79 to 96 K/ps, with its pressure corrected to DFT's, to 45% of their starting temperature, and then to 300 K in a few ps. r²SCAN+rVV10 then relaxed each glass's atoms and volume at 0 K. Springs kept the hot anions from pairing. So fast a quench leaves more disorder than a real glass has, and the composition may really crystallise or unmix. VASP then calculated the cells in r²SCAN+rVV10 at one k-point, without spin. A cell counts as relaxed if no force is over 0.15 eV/Å. A learned potential proposes how the ions follow a strain or a field, and directions in which it slides are pinned. That can leave one cell's modulus a fifth too high. The moduli are Voigt's averages, an upper bound. Neighbours are counted within 1.32 times the cation's usual distance to its three nearest anions, and their means are over the cations. The mean bond length averages each kind of bond's median. The formation energy is from the elements' crystals and molecules, whose runs had their own cutoff and k-meshes, with no correction. The electrons' responses are plain r²SCAN's. The spectrum is of independent electrons on a finer mesh, with the empty bands raised by HSE06's shift. Tauc's line is fitted where α is 30,000 to 200,000 per cm, and no gap is given where it ends well below the cells' lowest transitions. The index is at 633 nm, from ε∞ in a finite field, with that spectrum's dispersion.", "check_against_measurements": {"summary": "Against measurements on dense films and bulk glasses of oxides and oxynitrides, this method's mean error, and its root-mean-square error in a change, were: density 1% low and 5% (45 cases); Young's modulus 18% low and 21% (29 cases); index 1% high and 3% (34 cases); dielectric constant κ 3% low and 37% (76 cases); Tauc gap 13% low and 23% (31 cases, and 1 with no value). Over amorphous materials of all sorts, they were 1% high and 2% for 50 bond lengths, and 1% high and 13% for 53 coordination numbers. No formation energy or thermal conductivity was compared.", "properties": {"density": {"bar": "met", "least_change_taken_as_resolved": "12%"}, "Young's modulus": {"bar": "missed, with an error in a change of 21% (23% among films), against a bar of 11% and 64% for predicting no change", "least_change_taken_as_resolved": "26%"}, "refractive index": {"bar": "missed, with an error in a change of 4.1% among films, against a bar of 3.5% and 19% for predicting no change", "least_change_taken_as_resolved": "7%"}, "dielectric constant κ": {"bar": "missed, with an error in a change of 37% (45% among films), against a bar of 15% and 90% for predicting no change", "least_change_taken_as_resolved": "45%"}, "Tauc gap": {"bar": "missed, with an error in a change of 23%, against a bar of 9% and 39% for predicting no change", "least_change_taken_as_resolved": "26%"}, "mean bond length": {"bar": "missed, with an error in a change of 2.7% among films, against a bar of 2% and 22% for predicting no change", "least_change_taken_as_resolved": "4%"}, "mean coordination number": {"bar": "missed, with an error in a change of 13% (15% among films), against a bar of 10% and 69% for predicting no change", "least_change_taken_as_resolved": "17%"}}}, "density_g_per_cm3": {"mean": 2.319, "standard_error": 0.061, "cells": 6}, "youngs_modulus_gpa": {"mean": 59.879, "standard_error": 2.443, "cells": 6}, "refractive_index": {"mean": 1.492, "standard_error": 0.013, "cells": 4}, "static_dielectric_constant": {"mean": 5.125, "standard_error": 0.27, "cells": 4}, "tauc_gap_ev": {"mean": 6.442, "standard_error": 0.124, "cells": 4}, "mean_coordination": {"mean": 4.251, "standard_error": 0.039, "cells": 6}, "mean_bond_length_angstrom": {"mean": 1.85, "standard_error": 0.016, "cells": 6}, "formation_energy_ev_per_atom": {"mean": -2.872, "standard_error": 0.005, "cells": 6}, "reuss_lower_bound_on_youngs_modulus_gpa": 54.261, "neighbours": {"Na": {"O": {"number": 4.981, "median_distance_angstrom": 2.44}}, "O": {"Na": {"number": 0.721, "median_distance_angstrom": 2.44}, "Si": {"number": 1.866, "median_distance_angstrom": 1.622}}, "Si": {"O": {"number": 4.023, "median_distance_angstrom": 1.622}}}, "spectrum": {"note": "Near and below the gap it includes the defect states that so fast a quench leaves.", "photon_energy_ev": [5.4, 5.9, 6.4, 6.9, 7.4, 7.9, 8.4, 8.9, 9.4], "epsilon_2": [0.002, 0.017, 0.054, 0.103, 0.14, 0.199, 0.327, 0.488, 0.697]}, "notes_on_the_results": {"remarks": ["HSE06's highest filled and lowest empty levels at Γ, which may be a defect's, lie 5.85, 4.68, 5.48, 5.09 eV apart in the cells. It puts the six levels on each side of the gap 1.08 eV further apart, on average, than r²SCAN does.", "Tauc's line is fitted to the cells' mean r²SCAN spectrum of independent electrons, raised by that much, where α is 30,000 to 200,000 cm⁻¹. α first reaches 10,000 cm⁻¹ at 6.40 eV and 100,000 cm⁻¹ at 8.65 eV.", "The cells' own indices are 1.506, 1.495, 1.512, 1.455, and those cells' mean density is 2.367 g/cm³."]}, "run_times": ["melt and quench on the learned potential PET-MAD-S 1.6, 3 runs (102 atoms): 3,401 to 3,826 s each on 4 vCPUs (Intel Xeon).", "r²SCAN+rVV10 relaxation in VASP, 6 runs (96 to 102 atoms): 450 to 2,447 s each on 16 vCPUs (AMD EPYC, Intel Xeon).", "r²SCAN response to a field in VASP, 4 runs (99 to 102 atoms): 634 to 1,390 s each on 16 vCPUs (AMD EPYC, Intel Xeon).", "r²SCAN+rVV10 force constants in VASP, 4 runs (99 to 102 atoms): 796 to 1,262 s each on 16 vCPUs (AMD EPYC, Intel Xeon).", "r²SCAN+rVV10 elastic constants in VASP, 6 runs (96 to 102 atoms): 918 to 3,074 s each on 16 vCPUs (AMD EPYC, Intel Xeon).", "HSE06 levels in VASP, 4 runs (99 to 102 atoms): 138 to 212 s each on 16 vCPUs (AMD EPYC, Intel Xeon).", "r²SCAN optical spectrum in VASP, 4 runs (99 to 102 atoms): 340 to 711 s each on 16 vCPUs (AMD EPYC, Intel Xeon).", "melt and quench on the learned potential PET-MAD-S 1.6 (with VASP's single points, to correct its pressure), 3 runs (96 to 99 atoms): 5,493 to 7,212 s each on 4 vCPUs (AMD EPYC).", "r²SCAN response to a field in VASP (again, by damped steps, as the Born charges had missed their sum rule), 3 runs (99 to 102 atoms): 1,076 to 2,211 s each on 16 vCPUs (AMD EPYC, Intel Xeon)."]}